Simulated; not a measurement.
{"formula": "SrAg2PbCl8", "space_group": "P-1", "property": "magnetic ground state among collinear orders", "method": {"name": "r²SCAN+rVV10", "program": "dft", "known_error": "On insulators without a U in our tests, it told rightly whether a magnet has a net moment or is an antiferromagnet in 124 of 135, missed measured ordered moments by 0.4 μB on average, and gave an order to 9 of 22 that really have none. Its competing phases and elements may have used any of our builds. Put on one zero, their energies agreed within 0.13 meV per atom in nine of ten, but about one magnetic run in fifty ended in another state."}, "notes": ["The moments are spins alone, and a site's is that within a sphere whose radius is about 0.4 of its atom's shortest bond.", "A label such as Cl1 counts that element's sites, in the structure's order.", "The values with spin–orbit coupling rest on a further run, with no atom moved and the spins started along c. All the others leave it out.", "Without a U, the gap in r²SCAN+rVV10 of a compound with moments on an open d shell can be several times too narrow."], "caution": "Some of these results are doubtful; see the notes after them.", "values": {"magnetic_order": "antiferromagnetic", "kind_of_order_is_decided_in_this_method": true, "net_moment_μB_per_formula_unit": 0.0, "site_moments_μB": {"Ag": [0.34, -0.34], "Cl1": [0.11, -0.11], "Cl2": [0.11, -0.11], "Cl3": [0.1, -0.1], "Cl4": [0.1, -0.1]}, "with_spin_orbit": {"sizes_of_spin_moments_μB": {"Ag": 0.34}}, "without_it_on_the_same_k_points": {"sizes_of_spin_moments_μB": {"Ag": 0.34}}, "list_of_orders": [{"order": "the ground state's order (spins opposed in half of the Ag–Ag pairs at 4.94 Å and none at 6.72 Å)", "energy_meV_per_magnetic_atom": -31}, {"order": "spins opposed in half of the Ag–Ag pairs at 4.94 Å and all at 6.72 Å", "energy_meV_per_magnetic_atom": -30}, {"order": "spins opposed in 1/4 of the Ag–Ag pairs at 4.94 Å and all at 6.72 Å", "energy_meV_per_magnetic_atom": -17.6}, {"order": "spins opposed in 1/4 of the Ag–Ag pairs at 4.94 Å and none at 6.72 Å", "energy_meV_per_magnetic_atom": -17.4}, {"order": "spins opposed in all of the Ag–Ag pairs at 4.94 Å and all at 6.72 Å", "energy_meV_per_magnetic_atom": -0.7}, {"order": "parallel spins", "energy_meV_per_magnetic_atom": 0}]}, "structure": {"cell": {"a": 6.754, "b": 4.933, "c": 9.841, "alpha": 86.67, "beta": 78.66, "gamma": 78.53}, "sites": [["Ag", "2i", 0.5006, 0.5004, 0.2502], ["Sr", "1a", 0, 0, 0], ["Pb", "1b", 0, 0, 0.5], ["Cl", "2i", 0.2648, 0.9349, 0.7165], ["Cl", "2i", 0.2662, 0.9357, 0.2167], ["Cl", "2i", 0.2656, 0.4329, 0.4673], ["Cl", "2i", 0.2643, 0.4338, 0.9676]], "relaxed_in": "r²SCAN+rVV10", "starting_structure": "a calculated one from the Alexandria database"}, "ground_state": {"method": "r²SCAN+rVV10", "program": "dft", "energy_above_hull_meV_per_atom": 42}, "notes_on_the_results": {"notes": ["By their coarse meshes of k-points, the list's energies can be several meV off.", "The crystal's relaxation moved far from the starting structure.", "Spins are opposed in half of the Ag–Ag pairs at 4.93 Å and in half at 6.76 Å. The spins form alternating (001) layers, 4.8 Å apart.", "This is the lowest state found from 22 collinear starts. The list's distances and energies, per Ag, are from rougher runs with fewer k-points, on the structure relaxed from parallel spins. With the two compared states relaxed and with the full k-points, this state lies 35 meV per Ag below parallel spins. The list leaves out further states, from −17.4 up."]}}